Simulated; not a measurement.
{"formula": "SrMgSn2", "space_group": "Pnma", "property": "Mössbauer parameters", "of": {"nucleus": "119Sn"}, "method": {"name": "r²SCAN", "program": "dft", "known_error": "In our tests its isomer shifts missed 27 measured ones by 0.12 mm/s on average, and its splittings were typically a quarter off, and too large for tin(II)."}, "notes": ["The parameters are for atoms at rest. Velocities are for the γ ray of 23.87 keV. The splitting has the sign of eQVzz, for the excited level's tabulated quadrupole moment Q of −132 mb (Stone, IAEA, INDC(NDS)-0833, 2021). A site's number counts its element's sites in the structure's order.", "The isomer shift is against CaSnO₃ or SnO₂, from the density at the nucleus by a straight line that is fitted to the measured shifts of 27 sites. How well it ranks similar crystals hasn't been tested.", "Spin–orbit coupling is left out, which can move the gradients at and beside Sn. In our tests it moved some heavy elements' by next to nothing, and Bi's in Bi₂Se₃ by over half.", "Where the asymmetry is near 1, the signs and Vzz's axis say little."], "values": {"sites": {"Sn1": {"isomer_shift_mm_per_s": 2.01, "quadrupole_splitting_mm_per_s": 1.65, "Vzz_1e21_V_per_m2": -17.5, "asymmetry": 0.93, "Vzz_axis": "at 53° to its shortest bond (to Mg)"}, "Sn2": {"isomer_shift_mm_per_s": 2.09, "quadrupole_splitting_mm_per_s": 1.4, "Vzz_1e21_V_per_m2": -16.5, "asymmetry": 0.4, "Vzz_axis": "at 52° to its shortest bond (to Mg)"}}, "mean_isomer_shift_mm_per_s": 2.05}, "structure": {"cell": {"a": 8.343, "b": 4.679, "c": 12.256}, "sites": [["Sr", "4c", 0.1491, 0.25, 0.1331], ["Mg", "4c", 0.0133, 0.25, 0.6431], ["Sn", "4c", 0.156, 0.25, 0.8495], ["Sn", "4c", 0.1704, 0.25, 0.4339]], "relaxed_in": "r²SCAN", "starting_structure": "a calculated one from the Alexandria database"}, "ground_state": {"method": "r²SCAN", "program": "dft", "energy_above_hull_meV_per_atom": 69, "magnetic_order": "none"}, "notes_on_the_results": {"notes": ["By Löwdin's projections, Sn1's valence shell holds 1.43 s and 3.24 p electrons, of which the p orbital along the axis of Vzz holds 1.30 electrons, and the two across it 0.97 each on average; Sn2's valence shell holds 1.52 s and 3.22 p electrons, of which the p orbital along the axis of Vzz holds 1.29 electrons, and the two across it 0.96 each on average. These counts move charge from anions to cations, so they compare only between sites with like neighbours, and to about 0.03 electron. In our tests such counts followed large changes of a gradient, but not always those of about 10%. In a few test crystals an s electron was worth about +3.6 mm/s of shift, and a p electron −0.4."]}, "run_times": {"this_property": ["r²SCAN single point with electric field gradients, 2 runs (16 atoms): 12 s (180 k-points) and 18 s (396 k-points) on 16 vCPUs (AMD EPYC).", "r²SCAN single point (16 atoms, 180 k-points): 12 s on 16 vCPUs (AMD EPYC).", "Together these used 11 vCPU-minutes."]}}